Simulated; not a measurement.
{"fragment": "CH2", "formula": "CH2", "face": "IrSi(011)", "about": "Part of a network of reactions for the thermal atomic layer deposition of IrSi on itself. The slab was cut from the crystal at rev-vdW-DF2's lattice (a = 5.556, b = 3.295, c = 6.265 Å), and is 7.4 Å thick, with its lowest 50% of atoms held and Si outermost. In rev-vdW-DF2 it had the lowest surface energy, by only 1 to 3%, of 38 endings of 9 low-index faces that aren't polar, each in its smallest cell, at chemical potentials midway between those of the film's equilibria with its two neighbouring solids. In rev-vdW-DF2's tests of this slab with Cl, CO and an adatom, a finer k-mesh than the energies' moved an energy of adsorption by up to 0.03 eV (1.6%), and more held layers by 0.07 eV (4.1%), where the percentages are of those energies' mean size.", "method": "Plane-wave PAW DFT. rev-vdW-DF2 made the structures and vibrations, from starts that learned potentials proposed, and r²SCAN+rVV10, optB88-vdW and RPBE are single points on those structures. optB88-vdW is close kin to rev-vdW-DF2, so their agreement shows little, and RPBE has no dispersion, so it binds large fragments too weakly. A star marks what is adsorbed. Each fragment is alone in its cell on a clean face, where a film that grows is crowded and rough. Energies are electronic, with no zero-point energy unless they say so. The slab is Ir48Si48, with its lowest 48 atoms held, in a cell of 1.57 nm² by 22.5 Å, with a dipole correction. Its k-mesh is 2×2 shifted for structures and 2×2 shifted for energies, which are extrapolated from a Gaussian smearing of 0.2 eV. Each energy had a search for lower electronic states. rev-vdW-DF2's also tested for a magnet, and the other methods have spin only where it found one. Free molecules and solids were relaxed in rev-vdW-DF2 too, in cells and meshes of their own, and each method has one cutoff for them and the slab. Atoms count as bonded within 1.22 times the sum of their covalent radii plus 0.1 Å, and hollows of different stacking aren't told apart. Wavenumbers are with the slab held still, so by the reduced mass the stretch of a bond to one of its atoms is too low, by up to about half where that atom is much the lighter.", "search": "The learned potential PET-MAD relaxed 32 starts, which were made by docking it at random sites. It then tried 16 changes to the lowest. Another learned potential relaxed 96 more starts. DFT relaxed 2 of the proposed structures.", "known_errors": ["Against 9 binding energies of H, O and small molecules on Ru, Rh and Ir, derived from measurements, the mean absolute error was 0.33 eV (29% of the mean size) in rev-vdW-DF2, 0.49 (43%) in r²SCAN+rVV10, 0.33 (29%) in optB88-vdW and 0.29 (25%) in RPBE. In rev-vdW-DF2, all of them were too strong. RPBE's error is mostly that of NH₃ and two alkanes, which it binds too weakly or not at all. In rev-vdW-DF2, 7 differences between them of over 0.2 eV (0.61 on average) were 25% off, and 100% had the right sign. So rev-vdW-DF2 missed our pass mark (0.2 eV and 25%, with differences under 50% off and 85% right in sign). Trends between faces are barely tested. No measured case had a halogen, a precursor or a large ligand, or was on Mo or a compound.", "A random 75 early fragments were searched again, about three times as hard and from another seed. In rev-vdW-DF2 that found a state over 0.1 eV lower (3% of a mean formation energy) in 6 of them, by at most 0.8 eV. The larger ones among them had had about 50 to 65 starts on PET-MAD, where later ones have 112."], "formation_energy_eV": {"reaction": "CH4(g) → CH2* + H2(g)", "rev-vdW-DF2": 0.72, "r²SCAN+rVV10": 0.61, "optB88-vdW": 0.81, "RPBE": 1.16, "range": "0.55 eV, 67% of their mean size (0.20 eV without RPBE)", "signs": "agree"}, "in_rev-vdW-DF2": {"bonded": "C to 1 Ir and 1 Si", "bonds_to_the_slab_Å": {"C1–Si(s)": [1.84], "C1–Ir(s)": [2.19]}, "own_bonds_Å": {"C1–H2": 1.09, "C1–H3": 1.09}, "bader_charge_e": -0.79, "bader_charges_e": {"C1": -0.87, "H2": 0.04, "H3": 0.04}, "work_function_eV": {"clean": 4.95, "with_it": 4.89}, "d_band_centre_of_the_bonded_atoms_when_clean_eV": -2.14, "largest_move_of_a_slab_atom_Å": 0.18, "wavenumbers_cm-1": "204 374 627 708 792 872 1340 2996 3079", "poses_and_their_eV_above_it_on_the_structures_mesh": [["C to 1 Ir and 1 Si", 0.0], ["C to 1 Ir and 1 Si", 0.02]], "structure_Å": "C1 0.00 0.00 1.23; H2 -0.60 0.86 1.54; H3 0.06 -0.78 2.00; Ir(s) -0.70 -0.86 -0.65; Si(s) 1.44 0.33 0.14"}, "run_times": ["a search for a fragment's poses with the learned potential PET-MAD (99 atoms): 126 s on 16 vCPUs (Intel Xeon).", "relaxations with a learned potential, and not DFT (99 atoms): 7 s on one shared H100.", "rev-vdW-DF2 relaxation of a slab, 3 runs (96 to 99 atoms): 55 to 108 s each on 16 vCPUs (AMD EPYC).", "rev-vdW-DF2 single point on a slab, with a search for lower electronic states, 3 runs (96 to 99 atoms): 24 to 241 s each on 16 vCPUs (AMD EPYC).", "r²SCAN+rVV10 single point on a slab, with a search for lower electronic states, 2 runs (96 to 99 atoms): 120 to 126 s each on 16 vCPUs (AMD EPYC).", "optB88-vdW single point on a slab, with a search for lower electronic states, 2 runs (96 to 99 atoms): 24 to 46 s each on 16 vCPUs (AMD EPYC).", "RPBE single point on a slab, with a search for lower electronic states, 2 runs (96 to 99 atoms): 22 to 29 s each on 16 vCPUs (AMD EPYC).", "rev-vdW-DF2 force constants of an adsorbate by finite differences in the DFT code (99 atoms): 294 s on 16 vCPUs (AMD EPYC)."]}